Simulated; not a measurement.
{"title": "First ligand exchange, on β-Si₃N₄(0001) with 6.0 NH₂ and 6.0 NH per nm²: SiH₃(NMe₂) binds at N–H and loses NMe₂ as HNMe₂", "sort": "first ligand exchange", "process": "Steps of this sort occur in a precursor's half-cycle of atomic layer deposition. These molecules and this surface are one of many combinations that were calculated for comparison, and need not be a working process.", "equation": "N–H* + SiH₃(NMe₂) → N–SiH₃* + HNMe₂", "notation": "A star marks what is bound to the surface. NMe₂ is dimethylamido.", "surface": "β-Si₃N₄(0001) with 6.0 NH₂ and 6.0 NH per nm²", "molecules": ["SiH₃(NMe₂), (dimethylamino)silane", "HNMe₂, dimethylamine"], "series": [{"series": "on several surfaces: SiH₃(NMe₂) binds at X–H and loses NMe₂ as HNMe₂", "what_changes": "the surface", "here": "β-Si₃N₄(0001) with 6.0 NH₂ and 6.0 NH per nm²"}, {"series": "on β-Si₃N₄(0001) with 6.0 NH₂ and 6.0 NH per nm²: SiH₃L binds at N–H and loses L as HL", "what_changes": "the ligand L", "here": "NMe₂"}, {"series": "on β-Si₃N₄(0001) with 6.0 NH₂ and 6.0 NH per nm²: a precursor of Si binds at N–H and loses NMe₂ as HNMe₂", "what_changes": "the rest of the precursor", "here": "SiH₃(NMe₂)"}], "method": {"slab": "The slab was cut from the bulk crystal, with five atomic planes. Its lowest layers are held at the bulk's places, and their cut bonds are capped with H. Its top was annealed with the learned potential PET-MAD-S 1.6, and r²SCAN+rVV10 then chose among several forms. The cell has r²SCAN+rVV10's own lattice constants. The crystal's own narrow channels run straight through the slab, to its held back. For this record DFT relaxed all but the 60 held atoms of the slab's 159 (Si₄₅N₆₉H₄₅), in a periodic cell of 13.16 by 13.16 Å at 120° (1.50 nm²) that is 25 Å high. Any DFT that went into making the slab beforehand, as for its lattice constants, was done in our DFT code, another plane-wave PAW code.", "dft": "Plane-wave PAW DFT in VASP 6.6.1, with a cutoff of 500 eV, the Γ point alone, Gaussian smearing of 0.01 eV and a dipole correction. Each gas is one molecule in a box, at the same cutoff. The PAW datasets are VASP's C_GW_new, H_GW, N_GW_new and Si, whose projectors are applied in real space on slabs. Structures were converged on r²SCAN+rVV10's own forces, to 0.03 eV/Å unless a doubt says otherwise, by our optimiser, in which a learned potential only chooses the next point. Each energy is then a single point from a fresh start, with its total moment held at a whole number. Where a closed shell on a slab had orbitals that polarise easily, or a narrow gap, a start with opposed moments was tried too, and a triplet if that won, if the gap was narrow or, in r²SCAN+rVV10, if one atom had filled and empty levels close together. A molecule with a small gap was tried at other total moments. Other methods began from r²SCAN+rVV10's moments, and on a slab kept an open shell's total. The lowest state is given, and that search can miss a lower one. The values in HSE06-D3(BJ), rev-vdW-DF2 and RPBE are such single points on r²SCAN+rVV10's structures, and not those methods' own minima or saddles. RPBE has no dispersion term, so can put a state that dispersion binds, as it does a large adsorbed molecule, far too high. Short launches in RPBE start each run, seed its spins, and print the charges of r²SCAN+rVV10's orbitals, which they then hold still. Their energies and forces, of which VASP can warn, aren't used.", "search": "Paths were searched with the potential PET-MAD (PET-MAD-S 1.6, learned from r²SCAN without spin), with D3(BJ) added. From 4 choices of reacting atoms it relaxed 221 poses with the bonds half made, tried to climb from 32 of them to saddles, and drove the bonds from 20 other starts, and found 38 paths, repeats included. The choices were of these sorts: at an NH₂ bonded to one Si, with that group's own hydrogen; at an NH bonded to two Si, with that group's own hydrogen; at an NH₂ bonded to one Si, whose proton is passed on by an NH bonded to two Si; at an NH bonded to two Si, whose proton is passed on by an NH₂ bonded to one Si. A second learned potential made 153 further searches for saddles and relaxed 200 poses of the adsorbed gas. 4 of the lowest paths were then tried in DFT. The record gives one that runs downhill from the gas if there is one, and otherwise the lowest, preferring those without side reactions. Each saddle has a negative curvature in DFT, and was followed down on both sides. A lower path, or another reaction altogether, may exist. Any barrier between the gas and the path's start wasn't searched for in DFT.", "clusters": "A value “on a cluster” is the slab's in HSE06-D3(BJ), plus the named method's less HSE06-D3(BJ)'s on C2H14N2Si2, which is cut from each structure around the reacting atoms, with H on its 3 cut bonds. A gas is its own cluster. Those runs are PySCF's, all-electron and scalar-relativistic (X2C), with density fitting and no counterpoise correction. The functionals are in x2c-TZVPPall with added diffuse functions, and the VV10 and rVV10 terms are evaluated on densities that were converged without them. CCSD(T) is on restricted Hartree–Fock orbitals in x2c-TZVPPall, with a frozen core, and without the empty natural orbitals that MP2 and HSE06 hardly fill. MP2 adds those orbitals and the step to x2c-QZVPPall with diffuse functions, without extrapolating. Whatever the cluster leaves out, such as most of a molecule's binding by dispersion, stays the hybrid's. As a test of the cut, the change from r²SCAN+rVV10 to HSE06-D3(BJ) in the barrier differs by 0.07 eV between cluster and slab, or 7% of that value. In six other cases, ωB97M-V's values on a cluster lay a mean 0.07 eV (6%) from its values on the whole slab in our DFT code, mostly binding more, and 0.19 eV (25%) for one adsorption.", "zero_point_terms": "They are harmonic, from the vibrations of 17 atoms at and around the reacting bonds, with all the others held. Each is for r²SCAN+rVV10's own states, and needn't suit a method whose value is between others. DFT's are from central differences of 0.03 Å, which soften the turning of an X–H, so that a free H₂'s or HF's reads up to about 200i cm⁻¹. "}, "known_errors": ["This sort of step missed our check against measurements. Against 4 measured apparent activation energies, of silanes with silica's OH and of water with Al–CH₃, with zero-point terms added, r²SCAN+rVV10 was off by 0.27 eV on average (31% of their mean size), and too low in 2. On the same structures the error was 0.26 eV (30%) in HSE06-D3(BJ), 0.28 eV (33%) in rev-vdW-DF2, 0.48 eV (56%) in RPBE. Of 5 differences over 0.3 eV between those cases, r²SCAN+rVV10 had the right sign in 3, and was off by 0.45 eV (55%) on average. One reference was measured in supercritical CO₂, and one is our slope through two measured rates. No barrier of a metal precursor, or on a nitride, was checked. As a rough test of energies, one molecule's ligand exchanges in r²SCAN+rVV10 released this share of a whole cycle's measured heat, which includes the film's condensation: 72% for Al₂O₃. These checks, and any counts of repeated searches, are from calculations in our DFT code, another code. On our DFT code's structures for 81 cases, VASP's barriers and energies differed from that code's by a mean 0.016 eV in r²SCAN+rVV10 (1.4% of their mean size), by 0.009 eV or less in HSE06-D3(BJ) and RPBE (under 1%), and by 0.031 eV in rev-vdW-DF2 (3%). In the 38 quickest of 64 cases that were repeated whole, r²SCAN+rVV10's values differed by a median 0.013 eV (1%). But three of those searches ended with another path or site, and had values up to fourfold, or 1.5 eV, apart.", "In 97 random steps of this kind, searched with one potential, a second search with twice the tries found a path more than 0.1 eV lower, or one with no barrier, in 16, where barriers averaged 0.9 eV. Three slower ones hadn't ended, and neither search can find a mechanism that wasn't among its routes.", "In our DFT code, a finer k-mesh moved barriers and reaction energies by under 0.01 eV on average (under 1%), and by 0.17 eV at most.", "Energies are electronic ones, extrapolated to no smearing, with no zero-point, thermal or entropy terms and no spin–orbit coupling. They hold for this slab and coverage, and the slab's size wasn't varied for this case."], "reacting_bonds": {"site_and_mechanism": "at an NH₂ bonded to one Si, with that group's own hydrogen", "bonds_to_form": ["H137–N165", "Si160–N134"], "bonds_to_break": ["N134–H137"], "bonds_free_to_break_or_stay": ["Si160–N165"]}, "outcome": "One saddle was found on the path.", "values": [{"quantity": "barrier", "definition": "The energy of the saddle less that of the path's start.", "eV": {"r²SCAN+rVV10": 1.13, "CCSD(T) on a cluster": 1.25, "HSE06-D3(BJ)": 1.1, "rev-vdW-DF2": 1.08, "RPBE": 1.47, "ωB97M-V on a cluster": 1.25}, "agreement": "The slab's 3 methods with dispersion span 0.05 eV, or 4% of r²SCAN+rVV10's value.", "zero_point_term_to_add_eV": {"r²SCAN+rVV10": -0.08}}, {"quantity": "saddle's energy from the gas", "definition": "The energy of the saddle less that of the reactants apart. It's negative where the saddle lies below the gas's level.", "eV": {"r²SCAN+rVV10": 0.74, "CCSD(T) on a cluster": 0.83, "HSE06-D3(BJ)": 0.67, "rev-vdW-DF2": 0.73, "RPBE": 1.63, "ωB97M-V on a cluster": 0.83}, "agreement": "The slab's 3 methods with dispersion agree on the sign, and span 0.07 eV, or 9% of r²SCAN+rVV10's value. RPBE, without dispersion, has the same sign as r²SCAN+rVV10.", "zero_point_term_to_add_eV": {"r²SCAN+rVV10": -0.05}}, {"quantity": "reverse barrier", "definition": "The energy of the saddle less that of the path's end.", "eV": {"r²SCAN+rVV10": 1.35, "CCSD(T) on a cluster": 1.5, "HSE06-D3(BJ)": 1.36, "rev-vdW-DF2": 1.25, "RPBE": 1.31, "ωB97M-V on a cluster": 1.52}, "agreement": "The slab's 3 methods with dispersion span 0.11 eV, or 8% of r²SCAN+rVV10's value.", "zero_point_term_to_add_eV": {"r²SCAN+rVV10": -0.11}}, {"quantity": "largest rise", "definition": "Each method's own largest rise from one state to a later one, between the reactants and the products, among the states that it calculated. In r²SCAN+rVV10 it's from the path's start to the saddle.", "eV": {"r²SCAN+rVV10": 1.13, "CCSD(T) on a cluster": 1.25, "HSE06-D3(BJ)": 1.1, "rev-vdW-DF2": 1.08, "RPBE": 1.63, "ωB97M-V on a cluster": 1.25}, "agreement": "The slab's 3 methods with dispersion span 0.05 eV, or 4% of r²SCAN+rVV10's value.", "zero_point_term_to_add_eV": {"r²SCAN+rVV10": -0.08}}, {"quantity": "adsorption energy", "definition": "The energy of the path's start less that of the reactants apart. It's negative where the gas binds, before it reacts. Only places near the reacting sites were searched.", "eV": {"r²SCAN+rVV10": -0.39, "CCSD(T) on a cluster": -0.42, "HSE06-D3(BJ)": -0.43, "rev-vdW-DF2": -0.35, "RPBE": 0.16, "ωB97M-V on a cluster": -0.42}, "agreement": "The slab's 3 methods with dispersion agree on the sign, and span 0.08 eV, or 21% of r²SCAN+rVV10's value. RPBE, without dispersion, has the opposite sign to r²SCAN+rVV10.", "zero_point_term_to_add_eV": {"r²SCAN+rVV10": 0.03}}, {"quantity": "reaction energy", "definition": "The energy of the products apart less that of the reactants apart. It's negative where the step releases energy. The surface after was relaxed from this path's end, and may not be in its lowest form.", "eV": {"r²SCAN+rVV10": -0.32, "CCSD(T) on a cluster": -0.42, "HSE06-D3(BJ)": -0.42, "rev-vdW-DF2": -0.29, "RPBE": -0.1, "ωB97M-V on a cluster": -0.41}, "agreement": "The slab's 3 methods with dispersion agree on the sign, and span 0.13 eV, or 41% of r²SCAN+rVV10's value. RPBE, without dispersion, has the same sign as r²SCAN+rVV10.", "zero_point_term_to_add_eV": {"r²SCAN+rVV10": 0.02}}, {"quantity": "reaction energy before anything leaves", "definition": "The energy of the path's end less that of the reactants apart.", "eV": {"r²SCAN+rVV10": -0.61, "CCSD(T) on a cluster": -0.67, "HSE06-D3(BJ)": -0.69, "rev-vdW-DF2": -0.52, "RPBE": 0.33, "ωB97M-V on a cluster": -0.69}, "agreement": "The slab's 3 methods with dispersion agree on the sign, and span 0.17 eV, or 28% of r²SCAN+rVV10's value. RPBE, without dispersion, has the opposite sign to r²SCAN+rVV10.", "zero_point_term_to_add_eV": {"r²SCAN+rVV10": 0.07}}, {"quantity": "desorption energy of what leaves", "definition": "The energy of the products apart less that of the path's end. It includes the surface's relaxation afterwards, and no barrier to it was searched for.", "eV": {"r²SCAN+rVV10": 0.29, "CCSD(T) on a cluster": 0.25, "HSE06-D3(BJ)": 0.27, "rev-vdW-DF2": 0.23, "RPBE": -0.43, "ωB97M-V on a cluster": 0.28}, "agreement": "The slab's 3 methods with dispersion agree on the sign, and span 0.06 eV, or 21% of r²SCAN+rVV10's value. RPBE, without dispersion, has the opposite sign to r²SCAN+rVV10.", "zero_point_term_to_add_eV": {"r²SCAN+rVV10": -0.05}}], "rate_constants": {"about": "log₁₀ of rates in s⁻¹ over one saddle at one site, by harmonic transition-state theory. Each takes its method's energies, and r²SCAN+rVV10's quantum vibrations of the atoms that the zero-point terms cover, with those under 50 cm⁻¹ raised to that. The spread is that of the methods with dispersion. It isn't the whole error, since tunnelling, other paths, anharmonic motion and the other atoms' entropy are left out. None is given where a barrier is too low for the theory, or from a molecule that the method binds by under 3kT. They haven't been checked against measurements, and aren't rates of growth or etching.", "tables": [{"of": "From the gas over the saddle. It's for a free site and an ideal gas at 1 Torr, and holds while adsorbed molecules mostly desorb again. None is given where they would mostly fill the site.", "rates": [{"celsius": 100, "log10_per_second": {"r²SCAN+rVV10": -9.4, "CCSD(T) on a cluster": -10.6, "HSE06-D3(BJ)": -8.6, "rev-vdW-DF2": -9.3, "RPBE": -21.5, "ωB97M-V on a cluster": -10.6}, "spread_in_decades": 2.0}, {"celsius": 200, "log10_per_second": {"r²SCAN+rVV10": -7.4, "CCSD(T) on a cluster": -8.3, "HSE06-D3(BJ)": -6.7, "rev-vdW-DF2": -7.3, "RPBE": -16.9, "ωB97M-V on a cluster": -8.3}, "spread_in_decades": 1.6}, {"celsius": 300, "log10_per_second": {"r²SCAN+rVV10": -6.0, "CCSD(T) on a cluster": -6.8, "HSE06-D3(BJ)": -5.5, "rev-vdW-DF2": -5.9, "RPBE": -13.9, "ωB97M-V on a cluster": -6.8}, "spread_in_decades": 1.3}, {"celsius": 400, "log10_per_second": {"r²SCAN+rVV10": -5.1, "CCSD(T) on a cluster": -5.7, "HSE06-D3(BJ)": -4.6, "rev-vdW-DF2": -5.0, "RPBE": -11.7, "ωB97M-V on a cluster": -5.7}, "spread_in_decades": 1.1}]}, {"of": "From the path's start over the saddle. The molecule can desorb instead, so this doesn't rank gases by how readily they react.", "rates": [{"celsius": 100, "log10_per_second": {"r²SCAN+rVV10": -2.3, "CCSD(T) on a cluster": -3.9, "HSE06-D3(BJ)": -1.9, "rev-vdW-DF2": -1.6, "RPBE": null, "ωB97M-V on a cluster": -3.9}, "spread_in_decades": 2.3}, {"celsius": 200, "log10_per_second": {"r²SCAN+rVV10": 0.7, "CCSD(T) on a cluster": -0.6, "HSE06-D3(BJ)": 0.9, "rev-vdW-DF2": 1.2, "RPBE": null, "ωB97M-V on a cluster": -0.6}, "spread_in_decades": 1.8}, {"celsius": 300, "log10_per_second": {"r²SCAN+rVV10": 2.6, "CCSD(T) on a cluster": 1.6, "HSE06-D3(BJ)": 2.8, "rev-vdW-DF2": 3.0, "RPBE": null, "ωB97M-V on a cluster": 1.6}, "spread_in_decades": 1.4}, {"celsius": 400, "log10_per_second": {"r²SCAN+rVV10": 3.9, "CCSD(T) on a cluster": 3.1, "HSE06-D3(BJ)": 4.1, "rev-vdW-DF2": 4.3, "RPBE": null, "ωB97M-V on a cluster": 3.1}, "spread_in_decades": 1.2}]}, {"of": "Backwards from the path's end over the saddle. The molecule can desorb instead, so this doesn't rank gases by how readily they react.", "rates": [{"celsius": 100, "log10_per_second": {"r²SCAN+rVV10": -4.4, "CCSD(T) on a cluster": -6.4, "HSE06-D3(BJ)": -4.6, "rev-vdW-DF2": -3.1, "RPBE": null, "ωB97M-V on a cluster": -6.7}, "spread_in_decades": 3.6}, {"celsius": 200, "log10_per_second": {"r²SCAN+rVV10": -0.9, "CCSD(T) on a cluster": -2.4, "HSE06-D3(BJ)": -1.0, "rev-vdW-DF2": 0.2, "RPBE": null, "ωB97M-V on a cluster": -2.7}, "spread_in_decades": 2.9}, {"celsius": 300, "log10_per_second": {"r²SCAN+rVV10": 1.4, "CCSD(T) on a cluster": 0.1, "HSE06-D3(BJ)": 1.3, "rev-vdW-DF2": 2.3, "RPBE": null, "ωB97M-V on a cluster": 0.0}, "spread_in_decades": 2.3}, {"celsius": 400, "log10_per_second": {"r²SCAN+rVV10": 3.1, "CCSD(T) on a cluster": 2.0, "HSE06-D3(BJ)": 3.0, "rev-vdW-DF2": 3.8, "RPBE": null, "ωB97M-V on a cluster": 1.8}, "spread_in_decades": 2.0}]}]}, "notes": ["A separate search over sites and conformers found no product of this equation alone that lies more than 0.05 eV below this path's.", "HSE06-D3(BJ)'s exact exchange is on VASP's coarser grid (PRECFOCK = Fast). "], "states": {"about": "All of these are r²SCAN+rVV10's, unless a key names another method. An atom's number is its place in the cell, and a bonded neighbour is any atom within about 1.3 times the sum of the covalent radii, which at a saddle can be a mere contact. Energies count from the surface before the step, with any arriving gas far away. An imaginary wavenumber is from DFT's curvature along a direction that the optimiser's model gave, so its size is roughly a lower limit. Stiff vibrations are the harmonic ones above 1300 cm⁻¹, of the atoms around the reacting bonds alone. A slab's gap and edges are those of the whole thin slab at its k-points, surface states and underside included, so they aren't the material's own. Where a molecule has no bound empty level, its LUMO is a state of its box. The dipole is the whole cell's, and is positive where its positive end is on top. Bader's charges are from VASP's smooth valence density, in basins that critic2 found, and in tests lay up to 0.23 e from those of our DFT code (about 6% of Si's, and 10% of H's). ", "in_order": [{"state": "the surface before the step", "is": "a minimum", "lengths_Å": {"N134–H137": 1.01}, "stiff_vibrations_per_cm": [1526, 3502, 3603], "bonded_neighbours_Å": {"N134": "H140 1.01, H137 1.01, Si86 1.73", "H137": "N134 1.01"}, "bader_charges_e": {"N134": -1.67, "H137": 0.43}, "gap_eV": {"r²SCAN+rVV10": 3.7, "HSE06-D3(BJ)": 4.14}, "band_edges_from_the_vacuum_eV": {"r²SCAN+rVV10": {"highest_filled": -4.24, "lowest_empty": -0.54}, "HSE06-D3(BJ)": {"highest_filled": -4.86, "lowest_empty": -0.72}}, "dipole_e_Å": 0.75}, {"state": "the arriving gas", "is": "a molecule of SiC₂H₉N", "lengths_Å": {"Si160–N165": 1.72}, "bonded_neighbours_Å": {"Si160": "H161 1.48, H162 1.48, H163 1.49, N165 1.72", "N165": "C164 1.45, C166 1.45, Si160 1.72"}, "bader_charges_e": {"Si160": 2.73, "N165": -1.55}, "homo_lumo_gap_eV": {"r²SCAN+rVV10": 5.1, "HSE06-D3(BJ)": 5.5}}, {"state": "the path's start", "is": "a minimum", "energy_eV": -0.39, "lengths_Å": {"H137–N165": 2.81, "Si160–N134": 4.11, "N134–H137": 1.01, "Si160–N165": 1.72}, "bonded_neighbours_Å": {"N134": "H140 1.01, H137 1.01, Si86 1.73", "H137": "N134 1.01", "Si160": "H162 1.48, H161 1.49, H163 1.49, N165 1.72", "N165": "C164 1.45, C166 1.46, Si160 1.72"}, "bader_charges_e": {"N134": -1.66, "H137": 0.42, "Si160": 2.73, "N165": -1.56, "sum over the atoms from the gas": 0.0}, "gap_eV": {"r²SCAN+rVV10": 3.6, "HSE06-D3(BJ)": 4.04}, "dipole_e_Å": 0.75}, {"state": "the saddle", "is": "a saddle", "energy_eV": 0.74, "lengths_Å": {"H137–N165": 1.23, "Si160–N134": 2.03, "N134–H137": 1.35, "Si160–N165": 1.9}, "angles_deg": {"N134–H137–N165": 134, "Si160–N165–H137": 78, "H137–N134–Si160": 71, "N165–Si160–N134": 75}, "imaginary_wavenumber_per_cm": 1189, "bonded_neighbours_Å": {"N134": "H140 1.02, H137 1.35, Si86 1.72, Si160 2.03", "H137": "N165 1.23, N134 1.35", "Si160": "H162 1.49, H161 1.49, H163 1.54, N165 1.90, N134 2.03", "N165": "H137 1.23, C164 1.46, C166 1.46, Si160 1.90"}, "bader_charges_e": {"N134": -1.89, "H137": 0.5, "Si160": 2.76, "N165": -1.42}, "gap_eV": {"r²SCAN+rVV10": 3.8, "HSE06-D3(BJ)": 4.25}, "dipole_e_Å": 0.48}, {"state": "the path's end", "is": "a minimum", "energy_eV": -0.61, "lengths_Å": {"H137–N165": 1.01, "Si160–N134": 1.73, "N134–H137": 3.21, "Si160–N165": 2.75}, "bonded_neighbours_Å": {"N134": "H140 1.02, Si160 1.73, Si86 1.73", "H137": "N165 1.01", "Si160": "H163 1.48, H162 1.49, H161 1.51, N134 1.73", "N165": "H137 1.01, C166 1.45, C164 1.45"}, "bader_charges_e": {"N134": -2.03, "H137": 0.42, "Si160": 2.75, "N165": -1.19}, "gap_eV": {"r²SCAN+rVV10": 3.81, "HSE06-D3(BJ)": 4.25}, "dipole_e_Å": 0.54}, {"state": "the surface after the step", "is": "a minimum", "lengths_Å": {"Si160–N134": 1.71}, "stiff_vibrations_per_cm": [2156, 2175, 2205, 3394], "bonded_neighbours_Å": {"N134": "H140 1.02, Si160 1.71, Si86 1.72", "Si160": "H163 1.49, H161 1.49, H162 1.49, N134 1.71"}, "bader_charges_e": {"N134": -2.05, "Si160": 2.75}, "gap_eV": {"r²SCAN+rVV10": 3.89, "HSE06-D3(BJ)": 4.34}, "band_edges_from_the_vacuum_eV": {"r²SCAN+rVV10": {"highest_filled": -4.54, "lowest_empty": -0.65}, "HSE06-D3(BJ)": {"highest_filled": -5.15, "lowest_empty": -0.81}}, "dipole_e_Å": 0.5}, {"state": "the leaving gas", "is": "a molecule of C₂H₇N", "lengths_Å": {"H137–N165": 1.01}, "bonded_neighbours_Å": {"H137": "N165 1.01", "N165": "H137 1.01, C166 1.45, C164 1.45"}, "bader_charges_e": {"H137": 0.4, "N165": -1.14}, "homo_lumo_gap_eV": {"r²SCAN+rVV10": 5.13, "HSE06-D3(BJ)": 5.61}}]}, "structures": {"about": "Positions in Å of the reacting groups and the atoms that hold them, with the vacuum along +z. The slab is periodic in its plane, so two bonded atoms may be printed a cell apart. The minima and saddles are r²SCAN+rVV10's.", "the path's start": "Si86 1.54 9.80 13.01; N134 2.11 8.98 14.41; H137 2.12 9.54 15.26; H140 1.79 8.04 14.58; Si160 2.48 11.10 17.91; H161 1.31 10.39 17.34; H162 2.46 12.53 17.52; H163 2.35 11.04 19.40; C164 5.17 11.07 17.39; N165 3.90 10.39 17.25; C166 4.04 8.95 17.21; H167 5.82 10.84 16.53; H168 5.71 10.78 18.30; H169 5.03 12.16 17.41; H170 4.62 8.64 16.33; H171 4.54 8.55 18.10; H172 3.06 8.47 17.13", "the saddle": "Si86 1.52 9.80 13.04; N134 1.97 8.91 14.45; H137 3.07 9.14 15.21; H140 1.88 7.92 14.21; Si160 1.39 9.11 16.38; H161 0.54 7.89 16.23; H162 0.76 10.43 16.11; H163 1.35 9.17 17.91; C164 3.89 10.17 17.21; N165 3.29 9.10 16.42; C166 3.85 7.79 16.77; H167 4.96 10.25 17.00; H168 3.75 9.99 18.28; H169 3.41 11.12 16.97; H170 4.94 7.82 16.69; H171 3.56 7.50 17.78; H172 3.48 7.04 16.06", "the path's end": "Si86 1.53 9.81 13.02; N134 2.01 8.98 14.46; H137 4.83 9.46 15.91; H140 1.89 7.97 14.36; Si160 1.64 9.61 16.02; H161 0.20 10.04 16.04; H162 2.35 10.87 16.37; H163 1.71 8.58 17.09; C164 4.56 9.54 17.93; N165 4.26 9.01 16.62; C166 4.42 7.57 16.52; H167 5.56 9.28 18.30; H168 3.83 9.15 18.65; H169 4.46 10.63 17.92; H170 5.42 7.22 16.84; H171 3.67 7.09 17.16; H172 4.27 7.25 15.49"}, "run_times": ["search for the step's paths with the learned potential PET-MAD and D3(BJ) (172 atoms): 6,725 s on 16 vCPUs (AMD EPYC).", "first guesses at the step's saddles with the learned potential PET-MAD and D3(BJ) (172 atoms): 462 s on 16 vCPUs (Intel Xeon).", "searches for saddles and their ends with a learned potential, and not DFT, 3 runs (172 atoms): 23 to 394 s each on one shared H100.", "relaxations with a learned potential, and not DFT, 2 runs (162 to 172 atoms): 25 to 57 s each on one shared H100.", "checks of the proposed structures with the learned potential PET-MAD and D3(BJ), 2 runs (172 atoms): 56 to 243 s each on 8 vCPUs (AMD EPYC).", "search for the lowest product with the learned potential PET-MAD and D3(BJ) (172 atoms): 1,008 s on 16 vCPUs (AMD EPYC).", "single points of a molecule or a capped cluster in HSE06-D3(BJ), ωB97M-V, r²SCAN+rVV10, in a triple-zeta basis, in PySCF, 7 runs (7 to 20 atoms): 22 to 140 s each on 8 vCPUs (AMD EPYC, Intel Xeon).", "CCSD(T) of a molecule or a capped cluster in a triple-zeta basis, with MP2 in a quadruple-zeta one, in PySCF, 7 runs (7 to 20 atoms): 16 to 370 s each on 8 vCPUs (AMD EPYC, Intel Xeon)."]}